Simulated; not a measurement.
{"material": "amorphous SiO₂/largely crystalline HfO₂ with an oxide layer of 75% Ta and 25% Mo", "family": "dipole layers between amorphous silica and largely crystalline hafnia", "design": {"dopant": "Mo", "codopant": "Ta", "share": 75}, "added_cations_1e14_per_cm2": {"Mo": 1.81, "Ta": 5.44}, "method": "Learned potentials made this structure. NEP89 quenched the two films, and PET-MAD relaxed them, and then, with every mass set to 25 u, melted the middle of the stack at 5000 K, held it at 3200 K for 4.5 ps, cooled it to 1400 K in 9 ps and then to 100 K, and relaxed it. r²SCAN at 500 eV (PAW, Γ point, dipole correction) then relaxed it for up to 12 steps, towards 0.12 eV/Å. Atoms tagged 0 stayed where the potentials put them, and those tagged 2 moved as one body. The undoped stacks' and crystalline oxides' values were calculated beforehand in the DFT code, with the same PAW files. A threshold shift is the vacuum step of a blank, which is the same stack with a layer of HfO₂, less this stack's.", "check_against_measurements": "This method missed its check: for six elements, differences between mean shifts were 0.32 V off, where 0.25 was allowed and predicting no change gives 0.44. That supports a large change's direction, and not its size. The other quantities are unchecked. No measured shift was compared for Mo.", "limits": "There is no silicon channel, gate metal or fixed charge, and the layer was put at the interface by hand. The potentials have no explicit long-range electrostatics. PET-MAD's energies favour large dipoles more than r²SCAN's do, so it probably exaggerates differences between layers. The slab's free faces can set its gap. The melt's height is fixed by an assumed volume for each oxide, which the added thickness mostly repeats.", "note": "This is one small glass. Its step scatters from glass to glass by 0.6 to 1.2 V, depending on the layer, so only the mean of many is a prediction. A state's shares are as the DFT code divides it among the atoms, and another division would give other shares.", "zero_of_the_shifts": "The blank only adds HfO₂ to HfO₂, which should shift nothing, yet its vacuum step lies 0.26 ± 0.05 V from that of the stack with no layer, for an unknown cause. So the zero of these shifts is unsure by about that much, and those from the blank were mostly more negative than the measured ones.", "threshold_shift_of_all_cells_V": {"mean": -0.332, "standard_error": 0.071, "cells": 123, "mean_from_the_stack_with_no_layer": -0.061}, "r2SCAN": {"vacuum_step_hafnia_less_silica_eV": -0.895, "slab_gap_eV": 2.2, "highest_filled_state_shares": {"Si": 0.0, "O": 0.94, "Hf": 0.06, "Ta": 0.0, "Mo": 0.0}, "lowest_empty_state_shares": {"Si": 0.02, "O": 0.36, "Hf": 0.0, "Ta": 0.05, "Mo": 0.57}, "threshold_shift_V": -1.079, "largest_force_left_eV_per_angstrom": 0.154, "dopants": {"Mo": {"effective_coordination_number": 5.04, "oxygen_bond_angstrom": 1.879, "share_of_its_oxygens_on_Si": 0.25, "share_of_its_oxygens_on_Hf": 0.58}, "Ta": {"effective_coordination_number": 4.64, "oxygen_bond_angstrom": 1.918, "share_of_its_oxygens_on_Si": 0.32, "share_of_its_oxygens_on_Hf": 0.48}}, "Si_O_Si_bridges": 42, "oxygens_on_one_Si": 12, "O_O_bonds": 0}, "structure_from_the_learned_potentials": {"cell_angstrom": [10.5, 10.5, 30.0], "elements": "Si Si O O O Si O Si Si O O Si O O Si O O O O O O Si O O Si Si Si Si O O O Si O O O O Si O Si O O O O O Si O O O Si O O Si O Si O O Si O O O Si O Si O O O O O Si O Si O O O O Hf O Hf O Hf O O Hf O Hf Hf O O Hf O O O Hf O Hf O Hf O O O Hf O Hf O Hf Hf O Hf O O O O O O O O O O O O Hf O O O O Hf Hf O O Hf O O O Hf Hf Hf O Hf O O Hf O O O Ta Ta O O O O Ta O O O Ta O O O Ta O O O Mo O O O O O Mo Ta O O O", "tags": "01101100010001111011011010111101100111011111110010010011101000001100010021211111222212222112121221111122111221211121212122121212122221222111221111111111111111111111111111111", "positions_angstrom": [[5.265, 9.789, 6.23], [7.504, 5.811, 9.29], [6.048, 5.257, 15.683], [4.364, 3.748, 6.634], [8.663, 5.432, 10.344], [1.398, 4.928, 12.682], [2.082, 4.79, 7.285], [4.171, 7.804, 8.243], [0.012, 1.104, 6.956], [8.293, 7.498, 12.074], [4.382, 6.175, 7.962], [0.307, 8.926, 5.965], [2.952, 1.602, 7.439], [0.559, 0.14, 13.062], [9.38, 8.458, 11.382], [8.788, 1.808, 12.762], [7.595, 4.044, 12.469], [5.263, 8.869, 7.607], [9.692, 3.152, 10.905], [8.946, 9.974, 11.74], [6.665, 4.502, 8.755], [3.466, 9.621, 10.546], [1.808, 2.924, 9.195], [0.81, 10.486, 6.068], [9.433, 0.348, 13.025], [8.231, 9.89, 6.202], [1.317, 9.205, 12.856], [6.748, 7.181, 11.836], [2.759, 4.174, 12.25], [4.842, 10.316, 11.028], [0.596, 0.721, 8.455], [8.276, 2.87, 11.641], [0.266, 8.172, 12.178], [3.448, 6.298, 5.594], [4.139, 8.991, 5.303], [6.291, 6.146, 12.994], [4.883, 0.665, 12.392], [7.195, 2.455, 10.473], [2.056, 1.378, 8.772], [2.551, 9.225, 11.823], [9.412, 8.242, 9.785], [1.753, 8.74, 14.395], [6.53, 6.775, 10.261], [5.125, 3.909, 13.508], [10.049, 4.609, 10.334], [4.16, 10.236, 13.558], [1.498, 8.148, 5.174], [10.365, 4.466, 8.761], [1.996, 9.451, 15.913], [6.758, 9.815, 5.543], [2.825, 8.132, 7.384], [6.036, 3.299, 9.692], [8.307, 6.558, 8.054], [2.994, 7.885, 5.777], [3.846, 8.253, 9.759], [2.726, 0.295, 9.735], [4.236, 3.556, 12.195], [8.932, 0.849, 6.593], [1.943, 6.174, 13.596], [9.318, 9.075, 5.276], [3.603, 5.219, 6.854], [0.397, 2.699, 6.846], [4.455, 2.186, 7.241], [5.073, 0.924, 6.404], [4.994, 3.917, 10.79], [0.662, 5.321, 11.272], [5.297, 2.321, 8.64], [10.45, 8.149, 7.383], [1.056, 3.74, 7.955], [0.43, 9.864, 19.242], [9.045, 8.014, 8.213], [8.076, 9.159, 7.635], [2.101, 5.64, 24.766], [1.985, 8.044, 16.802], [9.096, 5.64, 24.763], [9.945, 1.01, 17.017], [7.273, 9.85, 19.365], [1.961, 8.468, 19.529], [7.716, 2.213, 19.266], [7.147, 0.86, 20.752], [9.09, 2.831, 24.822], [2.095, 0.39, 24.772], [0.348, 1.682, 24.4], [0.352, 0.428, 22.817], [4.824, 5.098, 17.606], [9.103, 9.519, 23.303], [9.101, 0.391, 24.774], [0.347, 3.154, 23.014], [3.849, 6.93, 24.399], [0.225, 1.723, 18.722], [7.734, 7.306, 19.849], [5.598, 8.08, 24.826], [9.116, 8.695, 19.408], [5.594, 0.389, 24.759], [4.069, 1.454, 16.954], [7.356, 0.423, 22.816], [2.099, 4.267, 23.295], [5.436, 1.695, 20.781], [2.15, 4.434, 21.196], [0.712, 4.512, 18.963], [3.918, 5.542, 20.669], [5.595, 9.718, 21.183], [9.094, 4.265, 23.297], [7.334, 5.676, 22.816], [0.495, 5.555, 20.563], [3.899, 0.432, 20.634], [8.737, 0.069, 14.462], [5.592, 4.27, 23.299], [2.101, 2.832, 24.823], [9.086, 4.853, 21.08], [2.099, 8.082, 24.825], [0.086, 7.314, 19.523], [2.004, 9.734, 21.14], [3.35, 1.325, 18.929], [7.353, 8.4, 23.014], [6.334, 8.149, 17.641], [5.594, 5.638, 24.777], [9.269, 9.688, 21.145], [3.836, 0.421, 22.811], [5.474, 3.106, 17.264], [5.599, 9.511, 23.295], [5.591, 2.83, 24.823], [2.306, 6.892, 20.617], [3.85, 8.396, 23.006], [0.656, 5.604, 15.911], [3.844, 1.68, 24.392], [7.197, 5.55, 20.701], [3.846, 3.144, 22.998], [5.591, 4.404, 21.205], [7.348, 6.929, 24.401], [0.352, 8.4, 23.004], [0.353, 5.677, 22.812], [7.341, 3.15, 23.004], [1.998, 3.0, 18.868], [0.351, 6.934, 24.394], [2.1, 9.518, 23.297], [3.853, 5.673, 22.815], [5.688, 8.234, 19.65], [1.732, 1.753, 20.824], [3.345, 5.434, 16.272], [7.344, 1.684, 24.395], [9.104, 8.08, 24.826], [2.51, 2.709, 16.989], [6.73, 4.827, 18.71], [7.098, 1.286, 14.67], [2.248, 6.597, 15.432], [8.486, 5.357, 14.595], [5.862, 8.407, 12.487], [3.372, 10.218, 16.112], [6.498, 9.544, 15.321], [6.958, 9.831, 17.275], [4.512, 6.618, 18.855], [3.675, 4.248, 19.024], [9.362, 1.656, 21.021], [7.318, 3.215, 17.807], [10.274, 2.469, 15.701], [6.386, 0.881, 12.909], [5.4, 1.426, 15.325], [9.91, 4.288, 15.362], [0.752, 10.355, 16.23], [5.546, 6.894, 21.086], [4.073, 7.539, 14.869], [6.749, 4.764, 14.125], [3.839, 9.187, 19.396], [7.822, 1.315, 16.684], [0.349, 4.146, 13.638], [5.562, 0.362, 17.859], [3.983, 1.96, 12.214], [0.28, 0.726, 20.64], [5.153, 8.821, 14.191], [8.797, 4.055, 17.028], [8.923, 9.619, 17.528], [7.477, 3.092, 14.831]]}, "structure_after_r2SCAN": {"cell_angstrom": [10.5, 10.5, 30.0], "elements": "Si Si O O O Si O Si Si O O Si O O Si O O O O O O Si O O Si Si Si Si O O O Si O O O O Si O Si O O O O O Si O O O Si O O Si O Si O O Si O O O Si O Si O O O O O Si O Si O O O O Hf O Hf O Hf O O Hf O Hf Hf O O Hf O O O Hf O Hf O Hf O O O Hf O Hf O Hf Hf O Hf O O O O O O O O O O O O Hf O O O O Hf Hf O O Hf O O O Hf Hf Hf O Hf O O Hf O O O Ta Ta O O O O Ta O O O Ta O O O Ta O O O Mo O O O O O Mo Ta O O O", "tags": "01101100010001111011011010111101100111011111110010010011101000001100010021211111222212222112121221111122111221211121212122121212122221222111221111111111111111111111111111111", "positions_angstrom": [[5.265, 9.789, 6.23], [7.502, 5.813, 9.306], [6.183, 5.034, 15.657], [4.364, 3.748, 6.634], [8.657, 5.41, 10.373], [1.462, 4.715, 12.592], [2.082, 4.79, 7.285], [4.171, 7.804, 8.243], [0.012, 1.104, 6.956], [8.193, 7.724, 12.061], [4.382, 6.175, 7.962], [0.307, 8.926, 5.965], [2.952, 1.602, 7.439], [0.727, 0.076, 13.021], [9.393, 8.486, 11.338], [8.873, 1.733, 12.759], [7.584, 3.848, 12.422], [5.263, 8.869, 7.607], [9.696, 3.08, 10.845], [9.155, 10.063, 11.572], [6.665, 4.502, 8.755], [3.472, 9.57, 10.491], [1.806, 2.922, 9.192], [0.81, 10.486, 6.068], [9.617, 0.301, 12.942], [8.231, 9.89, 6.202], [1.364, 9.088, 12.788], [6.698, 7.206, 11.874], [2.803, 3.977, 12.102], [4.906, 10.192, 10.888], [0.596, 0.721, 8.455], [8.303, 2.72, 11.576], [0.232, 8.104, 12.173], [3.448, 6.298, 5.594], [4.139, 8.991, 5.303], [6.56, 6.071, 13.032], [4.996, 0.515, 12.266], [7.228, 2.354, 10.392], [2.056, 1.378, 8.772], [2.539, 9.095, 11.71], [9.438, 8.194, 9.766], [1.83, 8.525, 14.268], [6.528, 6.758, 10.293], [5.134, 3.9, 13.469], [10.031, 4.565, 10.326], [4.124, 10.184, 13.369], [1.498, 8.148, 5.174], [10.365, 4.466, 8.761], [2.193, 9.079, 15.786], [6.758, 9.815, 5.543], [2.825, 8.132, 7.384], [6.081, 3.274, 9.669], [8.307, 6.558, 8.054], [2.994, 7.885, 5.777], [3.825, 8.18, 9.746], [2.738, 0.288, 9.727], [4.327, 3.48, 12.128], [8.932, 0.849, 6.593], [2.016, 5.949, 13.502], [9.318, 9.075, 5.276], [3.603, 5.219, 6.854], [0.397, 2.699, 6.846], [4.455, 2.186, 7.241], [5.073, 0.924, 6.404], [5.094, 3.947, 10.77], [0.671, 5.22, 11.259], [5.297, 2.321, 8.64], [10.45, 8.149, 7.383], [1.056, 3.74, 7.955], [0.626, 9.307, 18.982], [9.045, 8.014, 8.213], [8.076, 9.159, 7.635], [2.27, 4.979, 24.502], [2.128, 7.695, 16.696], [9.265, 4.978, 24.499], [10.104, 0.622, 16.808], [7.517, 9.361, 19.132], [2.146, 7.845, 19.262], [7.798, 1.802, 19.108], [7.291, 0.328, 20.527], [9.259, 2.169, 24.558], [2.264, -0.272, 24.508], [0.516, 1.02, 24.136], [0.52, -0.234, 22.553], [4.938, 4.638, 17.38], [9.272, 8.858, 23.039], [9.27, -0.27, 24.51], [0.516, 2.493, 22.75], [4.018, 6.268, 24.134], [0.364, 1.206, 18.551], [7.898, 6.774, 19.595], [5.767, 7.418, 24.562], [9.301, 8.121, 19.102], [5.763, -0.272, 24.495], [4.234, 1.052, 16.815], [7.525, -0.239, 22.552], [2.268, 3.606, 23.031], [5.562, 1.112, 20.59], [2.293, 3.78, 20.896], [0.863, 3.985, 18.69], [4.079, 4.965, 20.43], [5.776, 9.129, 20.913], [9.263, 3.604, 23.033], [7.503, 5.015, 22.552], [0.643, 4.991, 20.304], [4.042, -0.159, 20.398], [8.93, -0.13, 14.344], [5.76, 3.608, 23.035], [2.27, 2.17, 24.559], [9.247, 4.266, 20.808], [2.268, 7.42, 24.56], [0.258, 6.741, 19.232], [2.157, 9.093, 20.889], [3.504, 0.8, 18.726], [7.522, 7.739, 22.75], [6.51, 7.691, 17.398], [5.763, 4.976, 24.513], [9.533, 8.99, 20.888], [4.005, -0.241, 22.547], [5.586, 2.65, 17.052], [5.768, 8.85, 23.031], [5.76, 2.168, 24.559], [2.445, 6.29, 20.4], [4.019, 7.735, 22.742], [0.787, 5.306, 15.866], [4.012, 1.019, 24.128], [7.365, 4.992, 20.445], [4.014, 2.483, 22.734], [5.767, 3.822, 20.946], [7.517, 6.268, 24.136], [0.52, 7.739, 22.74], [0.522, 5.016, 22.547], [7.51, 2.488, 22.74], [2.145, 2.478, 18.766], [0.52, 6.272, 24.13], [2.269, 8.856, 23.033], [4.022, 5.012, 22.55], [5.851, 7.68, 19.394], [1.905, 1.092, 20.648], [3.466, 4.95, 16.021], [7.513, 1.022, 24.13], [9.272, 7.418, 24.562], [2.674, 2.253, 16.854], [6.813, 4.385, 18.474], [7.224, 1.01, 14.531], [2.42, 6.227, 15.324], [8.636, 4.999, 14.559], [5.653, 8.244, 12.557], [3.699, 9.673, 15.836], [6.67, 9.182, 15.134], [7.142, 9.381, 17.07], [4.571, 6.149, 18.61], [3.836, 3.728, 18.807], [9.492, 0.965, 20.77], [7.446, 2.756, 17.608], [10.404, 2.119, 15.529], [6.524, 0.654, 12.758], [5.501, 0.948, 15.152], [10.084, 3.974, 15.303], [1.157, 10.155, 16.221], [5.713, 6.314, 20.81], [4.124, 7.26, 14.798], [6.848, 4.599, 14.063], [3.998, 8.655, 19.137], [7.949, 0.934, 16.528], [0.474, 3.875, 13.554], [5.746, -0.094, 17.682], [4.223, 1.884, 12.062], [0.454, 0.068, 20.425], [4.998, 8.802, 14.293], [8.946, 3.638, 16.921], [9.126, 9.191, 17.246], [7.375, 2.824, 14.807]]}, "run_times": ["melt and quench of 2 cells with the learned potential PET-MAD, 64 runs (173 atoms): 2,261 to 5,002 s each on 4 vCPUs (AMD EPYC, Intel Xeon).", "r²SCAN relaxation, 128 runs (173 atoms): 143 to 1,154 s each on 16 vCPUs (AMD EPYC, Intel Xeon).", "HSE06 single point, 4 runs (173 atoms): 465 to 1,065 s each on 16 vCPUs (AMD EPYC, Intel Xeon)."]}